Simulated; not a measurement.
{"formula": "Sr3GeO", "space_group": "Pnma", "property": "infrared spectrum", "method": {"name": "r²SCAN+rVV10, from the harmonic vibrations at Γ and the Born charges, with the response to a field in r²SCAN", "program": "dft", "known_error": "In our tests of r²SCAN on 200 measured infrared and Raman lines of 41 crystals, half of the frequencies were within 1.6% and nine in ten within 7%, soft ones worst, but no intensity was compared with a measurement."}, "notes": ["By symmetry, the optical modes are 7Ag + 5B1g + 7B2g + 5B3g, seen in Raman spectra alone; 9B1u + 7B2u + 9B3u, seen in infrared spectra alone; and 8Au, seen in neither.", "The lines are at their harmonic, transverse frequencies. Stability away from Γ wasn't calculated. Only some are described one by one, mostly the strongest. Intensities are areas, averaged over directions and for a mole of the formula as it's written. A relative one has the largest as 100, and is null where symmetry forbids the line. Brackets give the direction of the field that is absorbed. Only the main shares of the kinetic energy are given. A line with no motion named may still stretch bonds."], "caution": "Some of these results are doubtful; see the notes after them.", "values": {"infrared_active_lines": 25, "strongest_line_cm-1": 272, "its_intensity_km_per_mol": 616, "total_intensity_km_per_mol": 2864, "highest_polar_longitudinal_frequency_cm-1": 371, "lines": [{"frequency_cm-1": 34, "symmetry": "B2g", "relative_intensity": null, "raman_active": true, "kinetic_energy": "Sr 99%"}, {"frequency_cm-1": 90, "symmetry": "B3u (∥ a)", "relative_intensity": 31, "raman_active": false, "kinetic_energy": "Ge 64%, Sr 35%"}, {"frequency_cm-1": 109, "symmetry": "B2u (∥ b)", "relative_intensity": 47, "raman_active": false, "kinetic_energy": "Ge 74%, Sr 25%"}, {"frequency_cm-1": 112, "symmetry": "B3u (∥ a)", "relative_intensity": 16, "raman_active": false, "kinetic_energy": "Sr 73%, Ge 27%"}, {"frequency_cm-1": 117, "symmetry": "B1u (∥ c)", "relative_intensity": 21, "raman_active": false, "kinetic_energy": "Sr 55%, Ge 45%"}, {"frequency_cm-1": 268, "symmetry": "B2u (∥ b)", "relative_intensity": 76, "raman_active": false, "kinetic_energy": "O 95%", "motion": "stretches Sr–O"}, {"frequency_cm-1": 272, "symmetry": "B3u (∥ a)", "relative_intensity": 100, "raman_active": false, "kinetic_energy": "O 95%", "motion": "stretches Sr–O"}, {"frequency_cm-1": 273, "symmetry": "B1u (∥ c)", "relative_intensity": 96, "raman_active": false, "kinetic_energy": "O 95%", "motion": "stretches Sr–O"}, {"frequency_cm-1": 278, "symmetry": "B2u (∥ b)", "relative_intensity": 22, "raman_active": false, "kinetic_energy": "O 96%", "motion": "stretches Sr–O"}, {"frequency_cm-1": 370, "symmetry": "B3u (∥ a)", "relative_intensity": 0, "raman_active": false, "kinetic_energy": "O 96%", "motion": "stretches Sr–O"}], "all_absorbing_lines_cm-1": [65, 76, 83, 89, 90, 100, 109, 112, 115, 117, 132, 147, 153, 165, 167, 172, 268, 272, 273, 278, 335, 339, 343, 346, 370], "their_relative_intensities": [2, 0, 7, 3, 31, 1, 47, 16, 1, 21, 15, 2, 0, 2, 2, 4, 76, 100, 96, 22, 3, 4, 3, 6, 0]}, "structure": {"cell": {"a": 7.109, "b": 10.06, "c": 7.109}, "sites": [["Sr", "4c", 0.0073, 0.25, 0.0575], ["Sr", "8d", 0.2234, 0.0297, 0.7231], ["Ge", "4c", 0.4805, 0.25, -0.0046], ["O", "4a", 0, 0, 0]], "relaxed_in": "r²SCAN+rVV10", "starting_structure": "a measured one from the Crystallography Open Database"}, "ground_state": {"method": "r²SCAN+rVV10", "program": "dft", "energy_above_hull_meV_per_atom": 0, "magnetic_order": "none"}, "notes_on_the_results": {"notes": ["The second strongest line, at 273 cm⁻¹, is 96% as strong as the strongest, so a small error could make them change places.", "The Born charges, as means over directions and each element's atoms, are 2.28 for Sr, −3.74 for Ge and −3.11 for O.", "The remaining notes are on the crystal's structure and ground state.", "At its size, the gap in r²SCAN+rVV10 is typically 20 to 40% too narrow, by our tests, and can be under half the real one."]}, "run_times": {"this_property": ["r²SCAN+rVV10 finite-difference Γ-point phonons with their ground state (20 atoms, 72 k-points): 12 min on 16 vCPUs (AMD EPYC).", "r²SCAN DFPT permittivity and Born charges with their ground state, 2 runs (20 atoms): 13 min (72 k-points, 480-point k-mesh for the field's response in a reduced basis) and 32 min (294 k-points, 1,960-point k-mesh for the field's response in a reduced basis) on 32 vCPUs (Intel Xeon).", "Together these used 27 vCPU-hours."]}}